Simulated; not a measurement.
{"formula": "Cs2PbNb6Cl18", "space_group": "R-3", "property": "Bader charges", "method": {"name": "r²SCAN+rVV10, with Bader's analysis of the density", "program": "our DFT code", "known_error": "In our tests on over 100 crystals, our DFT code's and VASP's mean charges of an element differed by 0.01 e in the median, and by about 0.3 e at most, in perchlorates, where our DFT code's match a calculation with all the electrons."}, "notes": ["Sites are numbered by element in the order of the structure's list, and are given only where an element's atoms differ by 0.05 e or more.", "A Bader charge is not an oxidation state: in a salt it's usually smaller, and in an alloy it also counts how the atoms share the space.", "Our own script averages the atoms' charges, and gives any maximum of the density on a bond between two like atoms of a non-metal or metalloid to those atoms.", "The values leave out spin–orbit coupling."], "caution": "The crystal's structure or ground state is in some doubt; see the notes after the results.", "values": {"mean_charges_e": {"Cs": 0.88, "Pb": 1.36, "Nb": 1.39, "Cl": -0.64}, "charges_of_unlike_sites_e": {"Cl1": -0.69, "Cl2": -0.63, "Cl3": -0.6}, "mean_basin_volumes_Å3": {"Cs": 35.2, "Pb": 24.0, "Nb": 13.8, "Cl": 27.6}}, "structure": {"cell": {"a": 9.451, "c": 26.162}, "sites": [["Cs", "6c", 0, 0, 0.2771], ["Pb", "3a", 0, 0, 0], ["Nb", "18f", 0.0347, 0.1934, 0.5454], ["Cl", "18f", 0.0303, 0.2625, 0.9364], ["Cl", "18f", 0.0405, 0.2286, 0.3924], ["Cl", "18f", 0.0629, 0.2526, 0.166]], "relaxed_in": "r²SCAN+rVV10", "starting_structure": "a measured one from the Crystallography Open Database"}, "ground_state": {"method": "r²SCAN+rVV10", "program": "our DFT code", "energy_above_hull_meV_per_atom": 0, "magnetic_order": "none"}, "notes_on_the_results": {"notes": ["The remaining notes are on the crystal's structure and ground state.", "Spin–orbit coupling narrows the gap in r²SCAN+rVV10 little, if at all. In our tests on such compounds of Pb, Bi or Po, that gap was typically 20 to 30% narrower than HSE06's, which may itself be too wide."]}, "run_times": {"this_property": ["Our DFT code, r²SCAN+rVV10 single point with Bader charges (27 atoms, 4×4×4 k-mesh): 22 s on 16 vCPUs (AMD EPYC)."]}}